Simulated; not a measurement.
{"fragment": "Co(CO)3(NO)", "formula": "CoC3NO4", "covered_by": "O*, 3 in the cell, or 2.7 a nm²", "face": "CoSi₂(111)", "about": "Part of a network of reactions for the thermal atomic layer deposition of CoSi2 on itself. The slab was cut from the crystal at rev-vdW-DF2's lattice (a = 5.349 Å), and is 10.7 Å thick, with its lowest 50% of atoms held and Si outermost. In rev-vdW-DF2 it had the lowest surface energy of 18 endings of 9 low-index faces that aren't polar, each in its smallest cell, at chemical potentials midway between those of the film's equilibria with its two neighbouring solids. In rev-vdW-DF2's tests of this slab with Cl, CO and an adatom, a finer k-mesh than the energies' moved an energy of adsorption by up to 0.02 eV (1.6%), a wider cell (where the site was the same) by 0.01 eV (1.2%), and more held layers by 0.09 eV (7.5%), where the percentages are of those energies' mean size.", "method": "Plane-wave PAW DFT in our DFT code. rev-vdW-DF2 made the structures and vibrations, from starts that learned potentials proposed, and r²SCAN+rVV10, optB88-vdW and RPBE are single points on those structures. optB88-vdW is close kin to rev-vdW-DF2, so their agreement shows little. RPBE has no dispersion, so it binds large fragments too weakly, to the slab and to each other. A star marks what is adsorbed. Energies are electronic, with no zero-point energy unless they say so. PET-MAD ran with D3 dispersion. The slab is Co36Si72, with its lowest 54 atoms held, in a cell of 1.12 nm² by 30 Å, with a dipole correction. Its k-mesh is 2×2 shifted for structures and 3×3 shifted for energies, which are extrapolated from a Gaussian smearing of 0.2 eV. Each energy had a search for lower electronic states. rev-vdW-DF2's also tested for a magnet, and the other methods have spin only where it found one. In a bond or a structure the slab's atoms are marked (s) and the layer's (l), and z is from the slab's highest atom under the layer alone. Atoms count as bonded within 1.22 times the sum of their covalent radii plus 0.1 Å, and hollows of different stacking aren't told apart. Wavenumbers are with the slab held still, so by the reduced mass the stretch of a bond to one of its atoms is too low, by up to about half where that atom is much the lighter. The layer is held still too, so the stretch of a heavy atom's bond to one of its light atoms can be several times too low. The layer's copies are spectators, and whatever the equation names is added to them. Every structure has that same count, which stay whole on the slab but are arranged anew, and its energy is taken against the layer alone, as its own search arranged it, which needn't be the lowest way. What is added can squeeze the spectators into the rest of a small cell, which can cost more than on a wide face at this coverage. Only a metal atom that is added, bare or in a complex, may bond to spectators, and not if one of its ligands is their like. Any other bond to one counts as another species, and so as another step. Whether such a layer would form, or last at a process's temperature, isn't tested here.", "the_layer_alone_in_rev-vdW-DF2": {"copies_by_their_bonds": {"O to 1 Co and 1 Si": 2, "O to 1 Co and 2 Si": 1}, "it_rebuilds_the_face": "It moves atoms of the slab by up to about 0.9 Å."}, "known_errors": ["Against 9 binding energies of H, O and small molecules on Ru, Rh and Ir, derived from measurements, the mean absolute error was 0.33 eV (29% of the mean size) in rev-vdW-DF2, 0.49 (43%) in r²SCAN+rVV10, 0.33 (29%) in optB88-vdW and 0.29 (25%) in RPBE. In rev-vdW-DF2, all of them were too strong. RPBE's error is mostly that of NH₃ and two alkanes, which it binds too weakly or not at all. In rev-vdW-DF2, 7 differences between them of over 0.2 eV (0.61 on average) were 25% off, and 100% had the right sign. So rev-vdW-DF2 missed our pass mark (0.2 eV and 25%, with differences under 50% off and 85% right in sign). Trends between faces are barely tested. No measured case had a halogen, a precursor or a large ligand, or was on Mo or a compound.", "In all 26 whole reactions that were checked against tabulated enthalpies (of metal halides, carbonyls and RuO₄), all four methods put the way from the gaseous precursor to the film too far uphill, by a mean 1.6 to 1.9 eV a molecule (47% to 57% of the mean size). Their spread doesn't show this error, and how it's shared among the steps is unknown.", "That check is of clean faces. Among spectators only two values were checked, water's binding among O on Ru and CO's barrier to burning among O on Rh (with 0.44 of a layer, against the measured 0.5), and the mean absolute error was 0.18 eV (20% of the mean size) in rev-vdW-DF2, 0.33 (37%) in r²SCAN+rVV10, 0.18 (21%) in optB88-vdW and 0.27 (30%) in RPBE. These are too few for a pass.", "A lower arrangement may exist. A fragment that is no step's reactant has seldom had such a start.", "Of 161 random states and tops on covered faces, a search twice as long from another seed found one lower by over 0.1 eV for 29 (18%), by 1.12 eV at most, and only a higher one for 25. It found one for 1 of the 2 that had none.", "In 14 random cases with no spin in the narrower cells, VASP's r²SCAN+rVV10 gave the saddles' heights over their two ends within 0.008 eV of this program's on average (1.0% of their mean size), and 0.04 eV at worst."], "search": "The learned potential PET-MAD relaxed 56 starts, and then 32 changes to the lowest. The starts brought the free molecule down onto the layer or into a hole in it, or took its poses from the clean face, so a lower form may lie behind a barrier. Another learned potential relaxed the lowest again. DFT relaxed 5 of the proposed structures.", "reaction": "Co(CO)3(NO)(g) → Co(CO)3(NO)*", "its_energy_eV": {"covered": {"rev-vdW-DF2": -0.51, "r²SCAN+rVV10": -0.61, "optB88-vdW": -0.66, "RPBE": 0.24, "range": "0.90 eV, 178% of their mean size (0.15 eV without RPBE)", "signs": "differ, but only by RPBE's"}, "clean": {"rev-vdW-DF2": -0.39, "r²SCAN+rVV10": -0.46, "optB88-vdW": -0.52, "RPBE": 0.21}}, "rise_from_the_clean_face_eV": {"rev-vdW-DF2": -0.12, "r²SCAN+rVV10": -0.15, "optB88-vdW": -0.14, "RPBE": 0.03, "range": "0.18 eV, 164% of their mean size (0.03 eV without RPBE)", "signs": "too near zero to tell"}, "in_rev-vdW-DF2": {"bonded": "it lies clear of the slab", "bonded_on_the_clean_face": "no bond to the slab", "bonds_to_the_slab_Å": "none, and the nearest contact is 3.37 Å", "own_bonds_Å": {"Co1–C2": 1.8, "C2–O3": 1.15, "Co1–C4": 1.8, "C4–O5": 1.15, "Co1–C6": 1.79, "C6–O7": 1.15, "Co1–N8": 1.66, "N8–O9": 1.16}, "bader_charge_e": -0.01, "bader_charges_e": {"Co1": 0.75, "C2": 0.95, "O3": -1.12, "C4": 0.96, "O5": -1.12, "C6": 0.96, "O7": -1.1, "N8": 0.11, "O9": -0.39}, "work_function_eV": {"the_layer_alone": 5.38, "with_it": 5.19}, "wavenumbers_cm-1": "20 25 28 33 39 47 68 86 87 96 102 302 304 326 432 471 484 489 509 515 586 594 634 1822 2001 2019 2068", "to_the_nearest_spectators_Å": ["C4–O(l) 3.17", "N8–O(l) 3.22", "O5–O(l) 4.15"], "structure_Å": "Co1 0.00 0.00 3.11; C2 0.26 1.71 2.58; O3 0.40 2.81 2.31; C4 1.58 -0.81 2.79; O5 2.56 -1.38 2.66; C6 0.10 0.22 4.88; O7 0.14 0.35 6.02; N8 -1.35 -0.84 2.66; O9 -2.28 -1.50 2.44; O(l) 2.96 0.96 0.56; O(l) -2.97 0.97 0.54; O(l) 5.67 0.46 0.61"}, "notes_on_the_results": {"doubts": ["Co(CO)3(NO)*, with the layer, moves an atom of the slab by about 0.85 Å, so it doesn't simply lie on the face as that was cut."]}, "run_times": ["a search for a fragment's layers with the learned potential PET-MAD (126 atoms): 4,763 s on 16 vCPUs (AMD EPYC).", "anneals by molecular dynamics, and relaxations with a learned potential, and not DFT (111 atoms): 139 s on one shared H100.", "relaxations with a learned potential, and not DFT, 2 runs (111 to 120 atoms): 1 to 2 s each on one shared H100.", "rev-vdW-DF2 relaxation of a slab in our DFT code, 7 runs (111 to 120 atoms): 63 to 891 s each on 16 vCPUs (AMD EPYC, Intel Xeon).", "rev-vdW-DF2 single point on a slab in our DFT code, with a search for lower electronic states, 4 runs (111 to 120 atoms): 53 to 646 s each on 16 vCPUs (AMD EPYC, Intel Xeon).", "a search for a fragment's poses with the learned potential PET-MAD (117 atoms): 1,436 s on 16 vCPUs (AMD EPYC).", "a search for a fragment's poses among spectators with the learned potential PET-MAD (120 atoms): 316 s on 16 vCPUs (AMD EPYC).", "r²SCAN+rVV10 single point on a slab in our DFT code, with a search for lower electronic states, 2 runs (111 to 120 atoms): 289 to 294 s each on 16 vCPUs (Intel Xeon).", "optB88-vdW single point on a slab in our DFT code, with a search for lower electronic states, 2 runs (111 to 120 atoms): 56 to 67 s each on 16 vCPUs (AMD EPYC).", "RPBE single point on a slab in our DFT code, with a search for lower electronic states, 2 runs (111 to 120 atoms): 63 to 102 s each on 16 vCPUs (AMD EPYC, Intel Xeon).", "rev-vdW-DF2 force constants of an adsorbate by finite differences in our DFT code, 2 runs (120 atoms): 402 to 788 s each on 16 vCPUs (AMD EPYC, Intel Xeon)."]}